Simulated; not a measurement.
{"formula": "RbMnF3", "space_group": "Pm-3m", "property": "relaxed structure and ground state", "method": {"name": "B3LYP", "program": "dft", "in_general": "The crystal is relaxed with density functional theory in a plane-wave PAW code, using B3LYP, a hybrid functional that was fitted to molecules, with a fifth of exact exchange, with spin. DFT starts from a learned potential's guess (PET-MAD or PET-OMat) where that lies near the starting structure, and from the starting structure too where the guess goes far. A few collinear magnetic orders are tried wherever a moment survives, and the relaxation keeps the starting symmetry unless such an order lowers it. All this is at 0 K, for perfectly ordered crystals, without zero-point energy, spin–orbit coupling, a Hubbard U or long-range dispersion forces. Here r²SCAN relaxes each crystal first and searches its magnetic orders. B3LYP then relaxes it again on a coarser k-mesh, and its energy is corrected to the usual mesh by the change that r²SCAN shows between the two. In HSE06, where we tested it, that leaves an error of about 2 meV per atom in an insulator, and up to 20 in a metal. Where both functionals give a crystal no moments and a gap of over 0.15 eV, and r²SCAN shows that the coarser mesh displaces its structure, that is corrected in the same way."}, "values": {"volume_Å3_per_atom": 15.74, "density_g_per_cm3": 4.17, "formation_energy_eV_per_atom": -3.06, "band_gap_eV": 5.55, "least_direct_gap_eV": 5.64, "magnetic_order": "antiferromagnetic", "net_spin_moment_μB_per_formula_unit": 0.0, "largest_atomic_spin_moment_μB": 4.27}, "structure": {"cell": {"a": 4.285}, "sites": [["Rb", "1a", 0, 0, 0], ["Mn", "1b", 0.5, 0.5, 0.5], ["F", "3c", 0, 0.5, 0.5]], "relaxed_in": "B3LYP", "starting_structure": "a calculated one from the Materials Project", "before_relaxation": {"space_group": "Pm-3m", "cell": {"a": 4.232}, "sites": [["Rb", "1a", 0, 0, 0], ["Mn", "1b", 0.5, 0.5, 0.5], ["F", "3c", 0, 0.5, 0.5]]}}, "notes_on_the_results": {"notes": ["Relaxed RbMnF₃: space group Pm-3m, 5 atoms in the primitive cell, 15.74 Å³ per atom, 4.17 g/cm³", "Neighbours: Rb has 12 F at 3.03 Å [RbF₁₂ cuboctahedron]. Mn has 6 F at 2.14 Å [MnF₆ octahedron]. F has 2 Mn at 2.14 Å (180° apart) and 4 Rb at 3.03 Å. The shortest Rb–Mn distance is 3.71 Å.", "Formation energy: −3.060 eV per atom, from bcc Rb (space group Im-3m), antiferromagnetic δ-Mn (space group Im-3m, not its usual form) and F₂ molecules.", "Magnetism: antiferromagnetic, with no net moment. Spins are opposed in all of the Mn–Mn pairs at 4.29 Å and in none at 6.06 Å. The spins form alternating (111) layers, 2.5 Å apart. The pairs that F bridges at over 140° are Mn–F–Mn at 4.29 Å (180°), all opposed. The moments within atomic spheres, whose radii are about 0.4 of each atom's shortest bond and so grow with it, are Mn ±4.27 μB. r²SCAN searched the magnetic orders from four collinear starts, and its best with opposed spins was then relaxed in B3LYP, as were parallel spins. In B3LYP it lies 40 meV per Mn below them. In r²SCAN itself, the best order with opposed spins lies 46 meV per Mn below parallel spins.", "r²SCAN had relaxed the crystal to 15.18 Å³ per atom.", "Band gap (B3LYP): 5.55 eV, indirect. The least direct gap is 5.64 eV. That is in the zone of the magnetic cell, which is twice as large as the crystal's primitive cell and folds its bands. On this structure r²SCAN's gap is 3.73 eV, and its least direct gap is 3.83 eV."]}, "run_times": {"this_calculation": ["r²SCAN single point, 13 runs (spin-polarised): from 2 s (5 atoms, 54 k-points) to 10 s (10 atoms, 7×7×7 k-mesh) on 4 vCPUs, summing to 68 s.", "r²SCAN relaxation (5 atoms, 108 k-points, spin-polarised, 6 steps): 11 s on 4 vCPUs (AMD EPYC).", "B3LYP single point, 4 runs (spin-polarised): from 6 s (5 atoms, 54 k-points) to 17 s (10 atoms, 3×3×3 k-mesh) on 16 vCPUs, summing to 44 s.", "PBEsol+U single point, 2 runs (spin-polarised): 2 s (5 atoms, 32 k-points) and 3 s (10 atoms, 16 k-points) on 4 vCPUs (AMD EPYC).", "B3LYP relaxation, 2 runs (spin-polarised, 4 steps): 30 s (5 atoms, 54 k-points) and 45 s (10 atoms, 3×3×3 k-mesh) on 16 vCPUs (AMD EPYC).", "r²SCAN single point with band energies, 2 runs (10 atoms, 6×6×6 k-mesh, spin-polarised): 19 s (bands at 32 k-points) and 19 s (bands at 12 k-points) on 4 vCPUs (Intel Xeon).", "B3LYP single point with band energies (10 atoms, 3×3×3 k-mesh, bands at 1 k-point, spin-polarised): 15 s on 16 vCPUs (AMD EPYC).", "Together these used 44 vCPU-minutes."]}}